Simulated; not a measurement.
{"formula": "N2S4O2", "space_group": "P-1", "property": "electric field gradients and quadrupole couplings", "method": {"name": "r²SCAN+rVV10", "program": "dft", "known_error": "In our tests on 74 crystals, 83 quadrupole couplings of various elements lay typically 10% from the measured ones, and within 25% four times in five, though small ones can be far off."}, "notes": ["The gradients are for atoms at rest. Vzz is the tensor's principal value of largest size. A coupling is the size of eQVzz/h, for the isotope's tabulated quadrupole moment Q (Stone, IAEA, INDC(NDS)-0833, 2021). A site's number counts its element's sites in the structure's order.", "The remaining notes are on the crystal's structure and ground state.", "In a crystal of molecules, the gap in r²SCAN+rVV10 was typically 35 to 45% narrower than by G₀W₀ in our tests."], "values": {"sites": {"N1": {"Vzz_1e21_V_per_m2": -6.64, "asymmetry": 0.48, "Vzz_axis": "at 56° to its shortest bond (to S)", "isotope": "14N", "quadrupole_coupling_size_MHz": 3.28, "highest_NQR_line_MHz": 2.85}, "N2": {"Vzz_1e21_V_per_m2": -6.95, "asymmetry": 0.39, "Vzz_axis": "at 56° to its shortest bond (to S)", "isotope": "14N", "quadrupole_coupling_size_MHz": 3.43, "highest_NQR_line_MHz": 2.91}, "S1": {"Vzz_1e21_V_per_m2": -26.0, "asymmetry": 0.63, "isotope": "33S", "quadrupole_coupling_size_MHz": 43.6, "highest_NQR_line_MHz": 23.2}, "S2": {"Vzz_1e21_V_per_m2": -12.4, "asymmetry": 0.67, "isotope": "33S", "quadrupole_coupling_size_MHz": 20.9, "highest_NQR_line_MHz": 11.2}, "S3": {"Vzz_1e21_V_per_m2": -26.8, "asymmetry": 0.62, "isotope": "33S", "quadrupole_coupling_size_MHz": 44.9, "highest_NQR_line_MHz": 23.9}, "S4": {"Vzz_1e21_V_per_m2": -12.5, "asymmetry": 0.61, "isotope": "33S", "quadrupole_coupling_size_MHz": 21.0, "highest_NQR_line_MHz": 11.1}, "O1": {"Vzz_1e21_V_per_m2": -10.5, "asymmetry": 0.75, "isotope": "17O", "quadrupole_coupling_size_MHz": 6.48, "highest_NQR_line_MHz": 1.79}, "O2": {"Vzz_1e21_V_per_m2": -10.5, "asymmetry": 0.72, "isotope": "17O", "quadrupole_coupling_size_MHz": 6.49, "highest_NQR_line_MHz": 1.8}}}, "structure": {"cell": {"a": 4.067, "b": 7.715, "c": 10.22, "alpha": 111.4, "beta": 92.95, "gamma": 101.88}, "sites": [["N", "2i", 0.1452, 0.1796, 0.221], ["N", "2i", 0.2207, 0.8501, 0.3714], ["S", "2i", -0.0065, 0.7925, 0.2144], ["S", "2i", 0.1185, 0.7515, 0.4749], ["S", "2i", 0.2711, 0.9783, 0.1396], ["S", "2i", 0.2596, 0.3605, 0.1887], ["O", "2i", 0.1952, 0.4018, 0.5716], ["O", "2i", 0.4854, 0.3512, 0.0801]], "relaxed_in": "r²SCAN+rVV10", "starting_structure": "a calculated one from the Materials Project"}, "ground_state": {"method": "r²SCAN+rVV10", "program": "dft", "energy_above_hull_meV_per_atom": 298, "magnetic_order": "none"}, "notes_on_the_results": {"notes": ["By Löwdin's projections, N1's p orbital along the axis of Vzz holds 1.58 electrons, and the two across it 1.24 each on average; N2's p orbital along the axis of Vzz holds 1.58 electrons, and the two across it 1.24 each on average. These counts move charge from anions to cations, so they compare only between sites with like neighbours, and to about 0.03 electron. In our tests such counts followed large changes of a gradient, but not always those of about 10%."]}, "run_times": {"this_property": ["r²SCAN+rVV10 single point with electric field gradients (16 atoms, 160 k-points): 11 s on 16 vCPUs (Intel Xeon).", "r²SCAN+rVV10 single point (16 atoms, 160 k-points): 19 s on 16 vCPUs (Intel Xeon).", "Together these used 8.0 vCPU-minutes."]}}